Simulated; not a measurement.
{"formula": "SrLa2PtO6", "space_group": "P2_1/c", "property": "electric field gradients and quadrupole couplings", "method": {"name": "r²SCAN", "program": "dft", "known_error": "In our tests on 74 crystals, 83 quadrupole couplings of various elements lay typically 10% from the measured ones, and within 25% four times in five, though small ones can be far off."}, "notes": ["The gradients are for atoms at rest. Vzz is the tensor's principal value of largest size. A coupling is the size of eQVzz/h, for the isotope's tabulated quadrupole moment Q (Stone, IAEA, INDC(NDS)-0833, 2021). A site's number counts its element's sites in the structure's order.", "Spin–orbit coupling is left out, which can move the gradients at and beside Pt. In our tests it moved some heavy elements' by next to nothing, and Bi's in Bi₂Se₃ by over half.", "The remaining notes are on the crystal's structure and ground state.", "In our tests on compounds of Rh, Ir, Pd, Pt or Au with oxygen or a halogen, the gap in r²SCAN was typically 30 to 50% narrower than HSE06's, which may itself be too wide.", "With spin–orbit coupling a gap in r²SCAN is usually too narrow, so it needn't be nearer the real one than the gap without."], "structure": {"cell": {"a": 5.748, "b": 6.116, "c": 10.08, "beta": 124.3}, "sites": [["Sr", "2a", 0, 0, 0], ["La", "4e", 0.2651, 0.0581, 0.745], ["Pt", "2d", 0.5, 0, 0.5], ["O", "4e", 0.1504, 0.0633, 0.2769], ["O", "4e", 0.2634, 0.6744, 0.0533], ["O", "4e", 0.411, 0.2219, 0.0761]], "relaxed_in": "r²SCAN", "starting_structure": "a guess, made by putting other elements into a known structure and scaling its cell"}, "values": {"sites": {"Sr": {"Vzz_1e21_V_per_m2": -4.34, "asymmetry": 0.26, "isotope": "87Sr", "quadrupole_coupling_size_MHz": 32.0, "highest_NQR_line_MHz": 5.3}, "La": {"Vzz_1e21_V_per_m2": -15.5, "asymmetry": 0.54, "Vzz_axis": "towards a neighbouring O", "isotope": "139La", "quadrupole_coupling_size_MHz": 77.2, "highest_NQR_line_MHz": 16.1}, "Pt": {"Vzz_1e21_V_per_m2": null}, "O1": {"Vzz_1e21_V_per_m2": 10.7, "asymmetry": 0.09, "isotope": "17O", "quadrupole_coupling_size_MHz": 6.62, "highest_NQR_line_MHz": 1.98}, "O2": {"Vzz_1e21_V_per_m2": 10.1, "asymmetry": 0.35, "isotope": "17O", "quadrupole_coupling_size_MHz": 6.28, "highest_NQR_line_MHz": 1.84}, "O3": {"Vzz_1e21_V_per_m2": 10.7, "asymmetry": 0.36, "isotope": "17O", "quadrupole_coupling_size_MHz": 6.61, "highest_NQR_line_MHz": 1.93}}}, "ground_state": {"method": "r²SCAN", "program": "dft", "energy_above_hull_meV_per_atom": 38, "magnetic_order": "none"}, "notes_on_the_results": {"notes": ["In 10²¹ V/m², Vzz comes out as −4.79 (asymmetry 0.48) at Pt. That isn't given as a value, since it's what is left of large parts that cancel, on which our codes have disagreed."]}, "run_times": {"this_property": ["r²SCAN single point with electric field gradients (20 atoms, 140 k-points): 10 s on 16 vCPUs (AMD EPYC)."]}}